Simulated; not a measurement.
{"formula": "Mg4Pt15Zn", "space_group": "P4/mmm", "property": "relaxed structure and formation energy", "method": {"name": "r²SCAN", "program": "our DFT code", "known_error": "On alloys and other crystals with few anions or none in our tests, it missed measured formation enthalpies by 0.05 eV per atom and volumes by 1.5% on average. Its competing phases and elements may have used any of our builds. Put on one zero, their energies agreed within 0.13 meV per atom in nine of ten, but about one magnetic run in fifty ended in another state."}, "notes": ["A learned potential took the relaxation's first steps, and DFT finished it. No distortion of lower symmetry was looked for, except any that an order of spins or orbitals brings, so the crystal may be unstable against one.", "The values with spin–orbit coupling rest on a further run, with no atom moved. All the others leave it out. In our tests on six compounds, our DFT code and VASP differed by 0.01 eV per atom on average in the coupling's effect on the formation energy.", "The hull is built from a list of measured and predicted phases of these elements, in the same method. Most of those were relaxed by a learned potential and then loosely by DFT, which in a few left the potential's cell as it was.", "In our tests the cohesive energies of 22 transition metals missed by 0.4 eV per atom on average, and a compound carries its elements' errors in proportion.", "The states at the Fermi level are averaged over about 0.1 eV.", "A label such as Mg1 counts that element's sites, in the structure's order.", "The formation energy is relative to hcp Mg, fcc Pt and hcp Zn.", "Our list of phases has no other structure of this formula, so none was compared."], "structure": {"cell": {"a": 3.922, "c": 19.605}, "sites": [["Mg", "2g", 0, 0, 0.1984], ["Mg", "2g", 0, 0, 0.3997], ["Pt", "1c", 0.5, 0.5, 0], ["Pt", "2e", 0, 0.5, 0.5], ["Pt", "2h", 0.5, 0.5, 0.199], ["Pt", "2h", 0.5, 0.5, 0.3996], ["Pt", "4i", 0, 0.5, 0.0982], ["Pt", "4i", 0, 0.5, 0.2993], ["Zn", "1a", 0, 0, 0]], "relaxed_in": "r²SCAN", "before_relaxation": {"source": "a guess, made by putting other elements into another crystal's structure, and relaxing or resizing it with learned potentials", "space_group": "P4/mmm", "cell": {"a": 3.922, "c": 19.642}, "sites": [["Mg", "2g", 0, 0, 0.1986], ["Mg", "2g", 0, 0, 0.3994], ["Pt", "1c", 0.5, 0.5, 0], ["Pt", "2e", 0, 0.5, 0.5], ["Pt", "2h", 0.5, 0.5, 0.1988], ["Pt", "2h", 0.5, 0.5, 0.3995], ["Pt", "4i", 0, 0.5, 0.0979], ["Pt", "4i", 0, 0.5, 0.2991], ["Zn", "1a", 0, 0, 0]]}}, "values": {"formation_energy_eV_per_atom": -0.574, "energy_above_hull_meV_per_atom": 0, "cohesive_energy_eV_per_atom": 5.25, "band_gap_eV": 0.0, "states_at_fermi_level_per_eV_per_atom": 0.93, "unenhanced_sommerfeld_coefficient_mJ_per_K2_per_mol_of_atoms": 2.2, "density_g_per_cm3": 17.01, "volume_Å3_per_atom": 15.08, "magnetic_order": "none", "formation_energy_with_spin_orbit_eV_per_atom": -0.545, "band_gap_with_spin_orbit_eV": 0.0, "states_at_fermi_level_with_spin_orbit_per_eV_per_atom": 0.97, "dimensions_of_bonding": 3, "is_polar": false, "nearest_neighbours_Å": {"Pt–Pt": 2.75, "Pt–Zn": 2.75, "Mg–Pt": 2.77}, "neighbours": {"Mg1 and Mg2": "12 Pt at 2.77 to 2.78 Å [cuboctahedron]", "Pt1": "8 Pt at 2.75 Å and 4 Zn at 2.77 Å [cuboctahedron]", "Pt2, Pt3, Pt4 and Pt6": "8 Pt at 2.77 to 2.78 Å and 4 Mg at 2.77 to 2.78 Å [cuboctahedron]", "Pt5": "8 Pt (2 at 2.75, 4 at 2.77 and 2 at 2.78 Å), 2 Zn at 2.75 Å and 2 Mg at 2.78 Å [cuboctahedron]", "Zn": "12 Pt (8 at 2.75 and 4 at 2.77 Å) [cuboctahedron]"}, "shortest_distances_of_other_pairs_Å": {"Mg–Zn": 3.89, "Mg–Mg": 3.92, "Zn–Zn": 3.92}, "lowest_mixture_of_other_formulas": [{"formula": "Mg2Pt9Zn", "space_group": "P4/mmm", "share_of_atoms": 0.6, "formation_energy_eV_per_atom": -0.539, "structure_is_from": "Alexandria"}, {"formula": "MgPt3", "space_group": "Pm-3m", "share_of_atoms": 0.4, "formation_energy_eV_per_atom": -0.625, "structure_is_from": "the Materials Project"}], "energy_above_that_mixture_meV_per_atom": 0}, "notes_on_the_results": {"notes": ["The relaxed crystal is itself among the listed phases, one built by analogy with a form of Mg₄Pt₁₅Cd.", "No lower state came from starting with parallel or opposed spins."]}, "run_times": {"relaxation_and_ground_state": ["The learned potential PET-MAD, first guess at the structure, which DFT may not use (20 atoms): 12 s on 4 vCPUs (AMD EPYC).", "Our DFT code, r²SCAN single point, 2 runs (20 atoms): 16 s (128 k-points, light settings) and 28 s (32 k-points, spin-polarised) on 4 vCPUs.", "Our DFT code, r²SCAN single point, 13 runs (20 atoms): from 9 s to 29 s (both of those: 128 k-points, spin-polarised, light settings) on 16 vCPUs, summing to 3.2 min.", "Our DFT code, r²SCAN relaxation, 2 runs (20 atoms, 5 steps): 13 s (128 k-points) and 28 s (864 k-points) on 16 vCPUs (AMD EPYC).", "Our DFT code, r²SCAN single point with band energies (20 atoms, 144 k-points, bands at 96 k-points): 20 s on 16 vCPUs (AMD EPYC).", "Our DFT code, r²SCAN single point with density of states (20 atoms, 98 k-points, 784-point k-mesh for the density of states): 15 s on 16 vCPUs (AMD EPYC).", "Our DFT code, r²SCAN+SOC single point with density of states (20 atoms, 98 k-points, 784-point k-mesh for the density of states): 56 s on 16 vCPUs (AMD EPYC).", "Together these used 91 vCPU-minutes."]}}